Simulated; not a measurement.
{"formula": "Bi", "space_group": "I4/mmm", "property": "Bader charges", "method": {"name": "r²SCAN+rVV10, with Bader's analysis of the density", "program": "our DFT code", "known_error": "In our tests on over 100 crystals, our DFT code's and VASP's mean charges of an element differed by 0.01 e in the median, and by about 0.3 e at most, in perchlorates, where our DFT code's match a calculation with all the electrons."}, "notes": ["A Bader charge is not an oxidation state: in a salt it's usually smaller, and in an alloy it also counts how the atoms share the space.", "Our own script averages the atoms' charges, and gives any maximum of the density on a bond between two like atoms of a non-metal or metalloid to those atoms.", "Electrons between the atoms, as in an electride, count as an atom's unless the density has a maximum there.", "The values leave out spin–orbit coupling."], "caution": "The crystal's structure or ground state is in some doubt; see the notes after the results.", "structure": {"cell": {"a": 3.253, "c": 12.673}, "sites": [["Bi", "4e", 0, 0, 0.1202]], "relaxed_in": "r²SCAN+rVV10", "starting_structure": "a calculated one from the Open Quantum Materials Database"}, "values": {"mean_charges_e": {"Bi": 0.0}, "mean_basin_volumes_Å3": {"Bi": 33.5}}, "ground_state": {"method": "r²SCAN+rVV10", "program": "our DFT code", "energy_above_hull_meV_per_atom": 79, "magnetic_order": "none"}, "notes_on_the_results": {"notes": ["The remaining notes are on the crystal's structure and ground state.", "The crystal's relaxation began in space group Fmmm with 2 atoms in the primitive cell, and ended within 0.03 Å of the higher symmetry of space group I4/mmm.", "The crystal lies 79 meV per atom above another structure of this formula, a measured one (COD 9009658) in space group R-3m.", "Spin–orbit coupling takes the ground state's density of states at the Fermi level from 0.48 to 0.67 per eV per atom. So large a change may come from a sharp peak, and is then unreliable."]}, "run_times": {"this_property": ["Our DFT code, r²SCAN+rVV10 single point with Bader charges (2 atoms, 3,087 k-points): 29 s on 4 vCPUs (Intel Xeon)."]}}